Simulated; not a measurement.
{"material": "amorphous SiO₂/largely crystalline HfO₂ with an oxide layer of 50% Ge and 50% Sr, at 3.6×10¹⁴ cations/cm²", "family": "thinner and thicker dipole layers between amorphous silica and largely crystalline hafnia", "design": {"dopant": "Sr", "codopant": "Ge", "share": 50, "cations": 4}, "added_cations_1e14_per_cm2": {"Ge": 1.81, "Sr": 1.81}, "method": "Learned potentials made this structure. NEP89 quenched the two films, and PET-MAD relaxed them, and then, with every mass set to 25 u, melted the middle of the stack at 5000 K, held it at 3200 K for 4.5 ps, cooled it to 1400 K in 9 ps and then to 100 K, and relaxed it. r²SCAN at 500 eV (PAW, Γ point, dipole correction) then relaxed it for up to 12 steps, towards 0.12 eV/Å. Atoms tagged 0 stayed where the potentials put them, and those tagged 2 moved as one body. The undoped stacks' and crystalline oxides' values were calculated beforehand in the DFT code, with the same PAW files. A threshold shift is the vacuum step of a blank, which is the same stack with a layer of HfO₂, less this stack's. The blank's layer has as many cations as this one. What HSE06 adds to the blank is taken from a blank with eight. No cell was tested for whether bonds still join the silica to the hafnia.", "check_against_measurements": "At this dose the method failed its check. With La, Al and Y, mean shifts from the blank were 0.165 V off, where predicting no shift gives 0.166, though the three came out in the measured order. From the stack with no layer, which wasn't the check's zero, they were 0.05 V off. The measured values were interpolated or scaled from other doses, and the other elements and quantities are unchecked at this one. No measured shift was compared for Ge. Measured with Sr alone, in other stacks: the most negative of five caps of unknown dose (Kirsch et al., Applied Physics Letters, 2008), whose shifts were 0.25 to 0.6 V in size (Sivasubramani et al., VLSI Symposium 2007).", "limits": "There is no silicon channel, gate metal or fixed charge, and the layer was put at the interface by hand. The potentials have no explicit long-range electrostatics. PET-MAD's energies favour large dipoles more than r²SCAN's do, so it probably exaggerates differences between layers. The slab's free faces can set its gap. The melt's height is fixed by an assumed volume for each oxide, which the added thickness mostly repeats.", "note": "This is one small glass. Its step scatters from glass to glass by 0.6 to 1.2 V, depending on the layer, so only the mean of many is a prediction. A state's shares are as the DFT code divides it among the atoms, and another division would give other shares.", "zero_of_the_shifts": "The blank only adds HfO₂ to HfO₂, which should shift nothing, yet its vacuum step lies 0.21 ± 0.05 V from that of the stack with no layer, for an unknown cause. So the zero of these shifts is unsure by about that much, and those from the blank were mostly more negative than the measured ones.", "threshold_shift_of_all_cells_V": {"mean": -0.44, "standard_error": 0.072, "cells": 128, "mean_from_the_stack_with_no_layer": -0.226}, "r2SCAN": {"vacuum_step_hafnia_less_silica_eV": -0.861, "slab_gap_eV": 4.173, "highest_filled_state_shares": {"O": 0.95, "Si": 0.0, "Hf": 0.04, "Sr": 0.0, "Ge": 0.0}, "lowest_empty_state_shares": {"O": 0.49, "Si": 0.0, "Hf": 0.48, "Sr": 0.02, "Ge": 0.01}, "threshold_shift_V": -1.13, "largest_force_left_eV_per_angstrom": 0.114, "dopants": {"Ge": {"effective_coordination_number": 3.96, "oxygen_bond_angstrom": 1.756, "share_of_its_oxygens_on_Si": 0.38, "share_of_its_oxygens_on_Hf": 0.62}, "Sr": {"effective_coordination_number": 5.49, "oxygen_bond_angstrom": 2.598, "share_of_its_oxygens_on_Si": 0.42, "share_of_its_oxygens_on_Hf": 0.67}}, "Si_O_Si_bridges": 43, "oxygens_on_one_Si": 10, "O_O_bonds": 0}, "structure_from_the_learned_potentials": {"cell_angstrom": [10.5, 10.5, 28.0], "elements": "O O O Si O O O Si Si Si O O O O Si O O O O O O O O O O Si Si O O O Si Si O Si O O Si O O O Si Si Si O Si O O Si O O O O O O O O Si O Si O O Si Si O Si O Si Si O Si O O O Hf O O Hf O O Hf O O O Hf O O Hf Hf Hf O O Hf Hf O O O Hf Hf O O O O O O O Hf O Hf Hf Hf O O O O O O O Hf O O Hf O O Hf O Hf O O O Hf Hf O Hf O O O O O O O O Hf Hf O Sr O Sr O Ge Ge O O O O", "tags": "1001110110101101100000101001101011100010000010100111001000101100001101112212211111121222211122112122221221111212122211112211211111112121122221211111111111", "positions_angstrom": [[7.796, 0.381, 11.852], [8.244, 7.063, 5.204], [1.873, 1.411, 7.023], [10.448, 5.296, 13.753], [10.029, 6.681, 14.454], [2.106, 6.228, 10.229], [1.326, 9.439, 7.292], [5.465, 4.711, 9.207], [0.073, 2.583, 9.739], [7.905, 9.722, 8.499], [5.932, 9.033, 12.043], [9.821, 8.393, 6.482], [5.286, 4.488, 12.543], [2.845, 4.929, 12.141], [4.308, 3.884, 6.412], [2.004, 0.106, 12.343], [3.779, 2.547, 11.511], [9.495, 9.501, 8.829], [7.973, 9.884, 5.288], [5.726, 4.216, 5.689], [7.394, 2.097, 5.556], [3.8, 10.243, 7.517], [9.852, 1.043, 13.256], [7.485, 3.846, 7.605], [6.906, 5.538, 9.157], [7.238, 3.66, 5.992], [0.405, 1.994, 6.772], [1.062, 3.803, 10.285], [5.6, 2.062, 13.385], [1.698, 5.361, 7.759], [4.302, 5.622, 11.862], [2.68, 9.256, 8.14], [3.66, 3.256, 14.309], [1.42, 0.01, 10.822], [9.41, 2.071, 10.841], [7.784, 0.582, 7.618], [1.443, 4.853, 6.228], [3.001, 4.612, 5.718], [5.426, 0.759, 10.677], [8.394, 4.509, 5.214], [8.338, 4.94, 8.463], [3.43, 1.327, 7.412], [1.965, 6.646, 8.698], [0.536, 7.417, 8.755], [6.522, 10.191, 11.144], [4.382, 4.26, 8.016], [9.184, 4.258, 9.623], [0.031, 8.687, 7.884], [7.431, 8.528, 7.46], [2.295, 9.595, 9.745], [10.35, 10.039, 11.176], [4.485, 7.008, 12.628], [0.649, 3.451, 6.135], [0.347, 5.81, 5.425], [7.019, 9.516, 9.78], [4.195, 2.248, 6.325], [9.213, 5.822, 5.74], [9.158, 5.789, 7.367], [4.467, 3.078, 12.887], [9.852, 1.128, 5.892], [1.215, 1.405, 10.043], [9.378, 0.691, 11.763], [8.248, 0.815, 6.064], [3.086, 7.684, 8.079], [8.273, 8.459, 6.045], [10.147, 2.132, 8.168], [1.518, 5.054, 11.174], [4.654, 2.075, 10.222], [3.798, 1.894, 8.884], [5.282, 8.27, 13.298], [0.326, 5.509, 12.173], [4.665, 5.642, 10.282], [9.232, 1.001, 20.521], [5.308, 9.837, 21.221], [1.341, 5.085, 14.681], [4.035, 2.695, 22.419], [5.508, 6.158, 20.909], [5.068, 0.61, 16.644], [9.622, 7.772, 19.999], [5.598, 2.17, 15.414], [5.298, 9.478, 19.107], [7.847, 4.698, 18.031], [0.634, 2.804, 18.879], [2.928, 7.72, 22.165], [7.358, 6.864, 16.826], [1.14, 4.371, 20.726], [5.402, 2.625, 20.879], [7.862, 0.958, 22.057], [0.47, 6.367, 20.709], [2.459, 3.556, 16.892], [5.663, 2.441, 18.724], [6.506, 0.285, 18.306], [2.688, 4.374, 22.028], [3.489, 9.675, 22.614], [8.999, 3.718, 20.243], [7.316, 6.794, 19.874], [0.07, 2.569, 20.986], [9.428, 2.374, 14.953], [6.107, 8.106, 21.71], [6.956, 5.945, 22.406], [3.894, 4.278, 20.383], [6.422, 4.343, 20.502], [1.67, 8.926, 15.06], [8.822, 9.479, 22.019], [1.234, 8.315, 21.256], [8.601, 6.751, 18.338], [8.352, 1.425, 17.798], [0.839, 7.308, 15.84], [5.906, 4.353, 18.129], [8.083, 7.579, 21.58], [10.182, 0.528, 15.706], [9.231, 2.628, 22.538], [7.28, 9.667, 16.451], [1.557, 2.704, 22.591], [1.658, 6.129, 22.47], [1.212, 0.712, 21.05], [1.054, 2.461, 14.355], [3.631, 7.567, 18.448], [4.315, 9.246, 14.103], [2.182, 6.38, 19.47], [10.319, 9.808, 20.457], [3.962, 7.748, 20.507], [8.11, 9.531, 18.858], [1.23, 0.351, 14.211], [6.246, 0.015, 22.796], [9.194, 3.173, 18.22], [2.767, 9.206, 17.694], [9.905, 8.001, 17.045], [4.84, 8.067, 16.639], [9.315, 10.029, 17.303], [3.638, 9.663, 15.924], [10.299, 5.531, 18.605], [7.994, 4.271, 21.904], [6.456, 7.774, 14.316], [6.525, 0.896, 20.492], [10.004, 3.511, 16.453], [7.514, 2.138, 15.256], [6.756, 2.71, 22.387], [9.386, 6.004, 21.916], [3.912, 0.898, 20.543], [4.113, 5.986, 22.428], [1.63, 4.773, 18.375], [2.787, 1.094, 22.189], [0.319, 10.243, 18.586], [7.865, 3.889, 11.655], [2.173, 6.382, 17.038], [2.394, 1.094, 18.321], [2.672, 0.853, 15.501], [2.127, 3.55, 15.182], [6.517, 8.124, 16.044], [4.993, 6.045, 18.717], [5.469, 3.897, 16.297], [9.334, 4.108, 13.728], [5.783, 3.266, 9.963]]}, "structure_after_r2SCAN": {"cell_angstrom": [10.5, 10.5, 28.0], "elements": "O O O Si O O O Si Si Si O O O O Si O O O O O O O O O O Si Si O O O Si Si O Si O O Si O O O Si Si Si O Si O O Si O O O O O O O O Si O Si O O Si Si O Si O Si Si O Si O O O Hf O O Hf O O Hf O O O Hf O O Hf Hf Hf O O Hf Hf O O O Hf Hf O O O O O O O Hf O Hf Hf Hf O O O O O O O Hf O O Hf O O Hf O Hf O O O Hf Hf O Hf O O O O O O O O Hf Hf O Sr O Sr O Ge Ge O O O O", "tags": "1001110110101101100000101001101011100010000010100111001000101100001101112212211111121222211122112122221221111212122211112211211111112121122221211111111111", "positions_angstrom": [[7.842, 0.378, 11.81], [8.244, 7.063, 5.204], [1.873, 1.411, 7.023], [10.511, 5.133, 13.746], [10.129, 6.536, 14.431], [2.098, 6.209, 10.224], [1.326, 9.439, 7.292], [5.485, 4.702, 9.187], [0.135, 2.522, 9.731], [7.905, 9.722, 8.499], [6.018, 8.997, 12.033], [9.821, 8.393, 6.482], [5.332, 4.437, 12.517], [2.876, 4.884, 12.11], [4.308, 3.884, 6.412], [2.072, 0.002, 12.315], [3.812, 2.516, 11.49], [9.495, 9.501, 8.829], [7.973, 9.884, 5.288], [5.726, 4.216, 5.689], [7.394, 2.097, 5.556], [3.8, 10.243, 7.517], [9.933, 0.919, 13.228], [7.485, 3.846, 7.605], [6.897, 5.561, 9.11], [7.238, 3.66, 5.992], [0.405, 1.994, 6.772], [1.109, 3.766, 10.21], [5.696, 1.988, 13.289], [1.698, 5.361, 7.759], [4.334, 5.564, 11.84], [2.68, 9.256, 8.14], [3.742, 3.154, 14.266], [1.464, -0.046, 10.813], [9.482, 2.038, 10.839], [7.784, 0.582, 7.618], [1.443, 4.853, 6.228], [3.001, 4.612, 5.718], [5.459, 0.741, 10.649], [8.394, 4.509, 5.214], [8.338, 4.94, 8.463], [3.43, 1.327, 7.412], [1.965, 6.646, 8.698], [0.536, 7.417, 8.755], [6.554, 10.18, 11.137], [4.382, 4.26, 8.016], [9.162, 4.283, 9.646], [0.031, 8.687, 7.884], [7.431, 8.528, 7.46], [2.335, 9.558, 9.739], [10.394, 9.988, 11.133], [4.532, 6.957, 12.58], [0.649, 3.451, 6.135], [0.347, 5.81, 5.425], [7.031, 9.497, 9.774], [4.195, 2.248, 6.325], [9.213, 5.822, 5.74], [9.158, 5.789, 7.367], [4.545, 3.012, 12.853], [9.852, 1.128, 5.892], [1.266, 1.348, 10.024], [9.434, 0.638, 11.736], [8.248, 0.815, 6.064], [3.086, 7.684, 8.079], [8.273, 8.459, 6.045], [10.147, 2.132, 8.168], [1.552, 4.995, 11.141], [4.687, 2.06, 10.199], [3.798, 1.894, 8.884], [5.383, 8.174, 13.254], [0.354, 5.356, 12.164], [4.672, 5.606, 10.263], [9.374, 0.743, 20.439], [5.45, 9.58, 21.14], [1.415, 4.916, 14.666], [4.176, 2.437, 22.337], [5.65, 5.9, 20.827], [5.216, 0.393, 16.586], [9.769, 7.517, 19.912], [5.688, 1.958, 15.329], [5.478, 9.226, 19.021], [7.989, 4.445, 17.942], [0.782, 2.545, 18.81], [3.07, 7.462, 22.083], [7.504, 6.632, 16.736], [1.282, 4.113, 20.644], [5.544, 2.367, 20.797], [8.004, 0.7, 21.975], [0.612, 6.109, 20.627], [2.6, 3.344, 16.843], [5.807, 2.185, 18.65], [6.658, 0.059, 18.235], [2.83, 4.116, 21.946], [3.631, 9.417, 22.532], [9.141, 3.462, 20.164], [7.468, 6.527, 19.79], [0.211, 2.311, 20.904], [9.515, 2.176, 14.917], [6.249, 7.848, 21.628], [7.098, 5.688, 22.324], [4.036, 4.02, 20.301], [6.564, 4.085, 20.42], [1.813, 8.724, 15.027], [8.964, 9.221, 21.937], [1.375, 8.058, 21.174], [8.749, 6.505, 18.252], [8.514, 1.198, 17.703], [1.006, 7.09, 15.791], [6.056, 4.105, 18.07], [8.225, 7.322, 21.498], [10.298, 0.316, 15.636], [9.372, 2.37, 22.456], [7.425, 9.426, 16.381], [1.699, 2.446, 22.509], [1.8, 5.871, 22.388], [1.354, 0.454, 20.968], [1.163, 2.274, 14.322], [3.764, 7.295, 18.362], [4.444, 9.15, 14.082], [2.335, 6.109, 19.429], [10.461, 9.55, 20.375], [4.103, 7.49, 20.425], [8.286, 9.302, 18.783], [1.343, 0.173, 14.214], [6.387, -0.243, 22.714], [9.346, 2.94, 18.15], [2.909, 8.962, 17.658], [10.073, 7.754, 16.996], [4.972, 7.831, 16.544], [9.468, 9.777, 17.232], [3.779, 9.47, 15.914], [10.443, 5.264, 18.531], [8.136, 4.013, 21.822], [6.561, 7.602, 14.223], [6.667, 0.639, 20.41], [10.165, 3.296, 16.398], [7.597, 1.924, 15.172], [6.897, 2.452, 22.305], [9.528, 5.746, 21.834], [4.053, 0.641, 20.461], [4.255, 5.728, 22.346], [1.779, 4.505, 18.35], [2.929, 0.836, 22.108], [0.467, 9.997, 18.509], [7.89, 3.815, 11.671], [2.335, 6.165, 17.001], [2.542, 0.837, 18.308], [2.804, 0.668, 15.481], [2.214, 3.374, 15.152], [6.652, 7.895, 15.965], [5.138, 5.791, 18.632], [5.604, 3.652, 16.246], [9.413, 3.936, 13.732], [5.813, 3.25, 9.932]]}, "run_times": ["melt and quench of 2 cells with the learned potential PET-MAD, 64 runs (154 atoms): 1,842 to 5,367 s each on 4 vCPUs (AMD EPYC, Intel Xeon).", "r²SCAN relaxation, 128 runs (154 atoms): 109 to 813 s each on 16 vCPUs (AMD EPYC, Intel Xeon).", "HSE06 single point, 4 runs (154 atoms): 447 to 645 s each on 16 vCPUs (AMD EPYC)."]}